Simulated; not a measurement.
{"formula": "Li2ZnFe(PO4)2", "space_group": "P2_1/m", "property": "magnetic ground state among collinear orders", "method": {"name": "r²SCAN+U (U = 2.5 eV on Fe)", "program": "dft", "known_error": "On oxides and halides with a U in our tests, it told rightly whether a magnet has a net moment or is an antiferromagnet in 158 of 184, missed measured ordered moments by 0.3 μB on average, and gave an order to 10 of 11 that really have none. Its competing phases and elements may have used any of our builds. Put on one zero, their energies agreed within 0.13 meV per atom in nine of ten, but about one magnetic run in fifty ended in another state."}, "notes": ["The moments are spins alone, and a site's is that within a sphere whose radius is about 0.4 of its atom's shortest bond.", "In our tests on oxides, the gap in r²SCAN with a U missed measured ones by 0.5 eV on average, and was about as often too wide as too narrow."], "caution": "Some of these results are doubtful; see the notes after them.", "values": {"magnetic_order": "antiferromagnetic", "kind_of_order_is_decided_in_this_method": true, "net_moment_μB_per_formula_unit": 0.0, "site_moments_μB": {"Fe": [3.45, -3.45]}, "list_of_orders": [{"order": "the ground state's order (spins opposed in all of the Fe–Fe pairs at 4.69 Å, half at 5.41 Å and half at 6.45 Å)", "energy_meV_per_magnetic_atom": -3.3}, {"order": "spins opposed in none of the Fe–Fe pairs at 4.69 Å, half at 5.41 Å and half at 6.45 Å", "energy_meV_per_magnetic_atom": -3.0}, {"order": "spins opposed in all of the Fe–Fe pairs at 4.69 Å, all at 5.41 Å and all at 6.45 Å", "energy_meV_per_magnetic_atom": -2.8}, {"order": "spins opposed in all of the Fe–Fe pairs at 4.69 Å, all at 5.41 Å and none at 6.45 Å", "energy_meV_per_magnetic_atom": -2.8}, {"order": "parallel spins", "energy_meV_per_magnetic_atom": 0}]}, "structure": {"cell": {"a": 4.692, "b": 5.971, "c": 10.207, "beta": 90.37}, "sites": [["Li", "2a", 0, 0, 0], ["Li", "2d", 0.5, 0, 0.5], ["Zn", "2e", 0.0259, 0.25, 0.7168], ["Fe", "2e", 0.4707, 0.25, 0.2204], ["P", "2e", 0.5839, 0.25, 0.9037], ["P", "2e", 0.9167, 0.25, 0.4079], ["O", "2e", 0.241, 0.25, 0.4073], ["O", "2e", 0.2587, 0.25, 0.8991], ["O", "2e", 0.7071, 0.25, 0.0438], ["O", "2e", 0.7917, 0.25, 0.5476], ["O", "4f", 0.2179, 0.5444, 0.6635], ["O", "4f", 0.2806, 0.5457, 0.1673]], "relaxed_in": "r²SCAN+U (U = 2.5 eV on Fe)", "starting_structure": "a calculated one from the Materials Project"}, "ground_state": {"method": "r²SCAN+U", "program": "dft", "energy_above_hull_meV_per_atom": 13}, "notes_on_the_results": {"notes": ["By their coarse meshes of k-points, the list's energies can be several meV off.", "Spins are opposed in all of the Fe–Fe pairs at 4.69 Å and in half at 5.41 Å. The spins form (110) layers 1.6 to 2.1 Å apart, two up and two down.", "This is the lowest state found from 11 collinear starts. The list's distances and energies, per Fe, are from rougher runs with fewer k-points, on the structure relaxed from parallel spins. With the full k-points, and relaxed only where that promised a gain, this state lies 3.3 meV per Fe below parallel spins. Relaxing this order promised next to no gain, so its structure is the one to which the parallel start relaxed. The list leaves out further states, from −2.5 up.", "The electrons with a U may settle in several states, and this is the lowest that a search found in this cell."]}}